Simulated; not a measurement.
{"formula": "CaMgIr", "space_group": "Pnma", "property": "relaxed structure and formation energy", "method": {"name": "r²SCAN", "program": "our DFT code", "known_error": "On alloys and other crystals with few anions or none in our tests, it missed measured formation enthalpies by 0.05 eV per atom and volumes by 1.5% on average. Its competing phases and elements may have used any of our builds. Put on one zero, their energies agreed within 0.13 meV per atom in nine of ten, but about one magnetic run in fifty ended in another state."}, "notes": ["A learned potential took the relaxation's first steps, and DFT finished it. No distortion of lower symmetry was looked for, except any that an order of spins or orbitals brings, so the crystal may be unstable against one.", "The values with spin–orbit coupling rest on a further run, with no atom moved. All the others leave it out. In our tests on six compounds, our DFT code and VASP differed by 0.01 eV per atom on average in the coupling's effect on the formation energy.", "The hull is built from a list of measured and predicted phases of these elements, in the same method. Most of those were relaxed by a learned potential and then loosely by DFT, which in a few left the potential's cell as it was.", "In our tests the cohesive energies of 22 transition metals missed by 0.4 eV per atom on average, and a compound carries its elements' errors in proportion.", "The states at the Fermi level are averaged over about 0.1 eV.", "The formation energy is relative to fcc Ca, hcp Mg and fcc Ir.", "Our list of phases has no other structure of this formula, so none was compared."], "structure": {"cell": {"a": 7.177, "b": 4.171, "c": 8.297}, "sites": [["Ca", "4c", 0.0285, 0.25, 0.1729], ["Mg", "4c", 0.1387, 0.25, 0.5589], ["Ir", "4c", 0.2708, 0.25, 0.8699]], "relaxed_in": "r²SCAN", "before_relaxation": {"source": "a calculated one from the Alexandria database", "space_group": "Pnma", "cell": {"a": 7.205, "b": 4.223, "c": 8.35}, "sites": [["Ca", "4c", 0.0285, 0.25, 0.1733], ["Mg", "4c", 0.1402, 0.25, 0.5595], ["Ir", "4c", 0.2706, 0.25, 0.8704]]}}, "values": {"formation_energy_eV_per_atom": -0.356, "energy_above_hull_meV_per_atom": 63, "cohesive_energy_eV_per_atom": 4.0, "band_gap_eV": 0.0, "states_at_fermi_level_per_eV_per_atom": 0.45, "unenhanced_sommerfeld_coefficient_mJ_per_K2_per_mol_of_atoms": 1.06, "density_g_per_cm3": 6.86, "volume_Å3_per_atom": 20.7, "magnetic_order": "none", "formation_energy_with_spin_orbit_eV_per_atom": -0.32, "band_gap_with_spin_orbit_eV": 0.0, "states_at_fermi_level_with_spin_orbit_per_eV_per_atom": 0.48, "dimensions_of_bonding": 3, "is_polar": false, "nearest_neighbours_Å": {"Mg–Ir": 2.69, "Ca–Ir": 3.01}, "neighbours": {"Ca": "5 Ir (2 at 3.01, 2 at 3.02 and 1 at 3.06 Å), 6 Mg at 3.28 to 3.39 Å and 2 Ca at 3.57 Å", "Mg": "4 Ir (2 at 2.69, 1 at 2.71 and 1 at 2.75 Å), 2 Mg at 3.04 Å and 6 Ca at 3.28 to 3.39 Å [distorted cuboctahedron]", "Ir": "4 Mg (2 at 2.69, 1 at 2.71 and 1 at 2.75 Å) and 5 Ca (2 at 3.01, 2 at 3.02 and 1 at 3.06 Å)"}, "lowest_mixture_of_other_formulas": [{"formula": "CaMg2Ir", "space_group": "Pnma", "share_of_atoms": 0.533, "formation_energy_eV_per_atom": -0.392, "structure_is_by_analogy": true}, {"formula": "Ca3MgIr3", "space_group": "Cmcm", "share_of_atoms": 0.467, "formation_energy_eV_per_atom": -0.45, "structure_is_by_analogy": true}], "energy_above_that_mixture_meV_per_atom": 63}, "notes_on_the_results": {"notes": ["No lower state came from starting with parallel or opposed spins."]}, "run_times": {"relaxation_and_ground_state": ["The learned potential PET-MAD, first guess at the structure, which DFT may not use (12 atoms): 19 s on 4 vCPUs (AMD EPYC).", "Our DFT code, r²SCAN single point, 8 runs (12 atoms): from 8 s (144 k-points, light settings) to 26 s (144 k-points, spin-polarised, light settings) on 4 vCPUs (AMD EPYC), summing to 2.2 min.", "Our DFT code, r²SCAN single point, 4 runs: from 8 s (12 atoms, 360 k-points) to 14 s (24 atoms, 96 k-points, spin-polarised, light settings) on 16 vCPUs (AMD EPYC), summing to 43 s.", "Our DFT code, r²SCAN relaxation (12 atoms, 168 k-points, 5 steps): 13 s on 16 vCPUs (AMD EPYC).", "Our DFT code, r²SCAN single point with band energies (12 atoms, 200 k-points, bands at 186 k-points): 11 s on 16 vCPUs (AMD EPYC).", "Our DFT code, r²SCAN single point with density of states (12 atoms, 72 k-points, 576-point k-mesh for the density of states): 12 s on 16 vCPUs (AMD EPYC).", "Our DFT code, r²SCAN+SOC single point with density of states (12 atoms, 72 k-points, 576-point k-mesh for the density of states): 31 s on 16 vCPUs (AMD EPYC).", "Together these used 40 vCPU-minutes."]}}